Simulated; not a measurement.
{"formula": "Ga11O15N", "space_group": "P1", "property": "spin–orbit splittings at the band edges", "method": {"name": "r²SCAN with spin–orbit coupling", "program": "dft", "known_error": "In our tests on 11 semiconductors with no atom heavier than tellurium, r²SCAN's split-off energies were typically 5% under the measured ones (in Carrier and Wei, arXiv:cond-mat/0403409), while its gaps are usually too narrow, and its spin splittings have had only one test against measurement (Sakano et al., arXiv:1205.3005)."}, "notes": ["The bands, and so the gap, were made self-consistent with spin–orbit coupling, with no atom moved.", "But for a few atoms, the crystal's cell is nearly 2 copies of a smaller one. The smaller cell's bands and phonon branches are folded into this one's zone, so a gap may be direct, or a state or mode lie at Γ, only by that folding.", "The remaining notes are on the crystal's structure and ground state.", "The gap in r²SCAN is typically 20 to 30% too narrow, by our tests."], "values": {"r²SCAN_gap_without_the_coupling_eV": 2.48, "r²SCAN_gap_with_the_coupling_eV": 2.48, "valence_top_at": "Γ", "conduction_bottom_at": "Γ", "valence_spin_splitting_meV": 0, "valence_spin_splitting_coefficient_α_eV_Å": "under 0.05", "conduction_spin_splitting_meV": 0, "conduction_spin_splitting_coefficient_α_eV_Å": "under 0.05"}, "structure": {"cell": {"a": 5.799, "b": 5.888, "c": 8.178, "alpha": 89.82, "beta": 88.3, "gamma": 89.79}, "sites": [["Ga", "1a", 0, 0, 0], ["Ga", "1a", 0.0031, 0.5124, 0.0097], ["Ga", "1a", 0.2235, 0.2604, 0.265], ["Ga", "1a", 0.4579, 0.5108, 0.529], ["Ga", "1a", 0.4584, 0.9978, 0.528], ["Ga", "1a", 0.4789, 0.7591, 0.1445], ["Ga", "1a", 0.5001, 0.2485, 0.8815], ["Ga", "1a", 0.7308, 0.7517, 0.7646], ["Ga", "1a", 0.7352, 0.2613, 0.2641], ["Ga", "1a", 0.9576, 0.2548, 0.6477], ["Ga", "1a", 0.9806, 0.742, 0.3791], ["O", "1a", 0.22, 0.7603, 0.023], ["O", "1a", 0.2286, 0.248, 0.0151], ["O", "1a", 0.2348, 0.254, 0.5135], ["O", "1a", 0.2463, 0.7554, 0.4998], ["O", "1a", 0.4787, 0.0293, 0.2746], ["O", "1a", 0.4796, 0.4885, 0.2732], ["O", "1a", 0.4963, 0.9926, 0.7555], ["O", "1a", 0.4981, 0.5083, 0.7571], ["O", "1a", 0.7013, 0.2523, 0.5065], ["O", "1a", 0.7093, 0.753, 0.5185], ["O", "1a", 0.7468, 0.7575, 0.0095], ["O", "1a", 0.7498, 0.2424, 0.0222], ["O", "1a", 0.9631, 0.5088, 0.7776], ["O", "1a", 0.9632, 0.9948, 0.7703], ["O", "1a", 0.9795, 0.0164, 0.2553], ["N", "1a", 0.9797, 0.4801, 0.2496]], "relaxed_in": "r²SCAN", "starting_structure": "a calculated one from the Materials Project"}, "ground_state": {"method": "r²SCAN", "program": "dft", "energy_above_hull_meV_per_atom": 43, "magnetic_order": "none"}, "notes_on_the_results": {"notes": ["Without the coupling, neither edge is a threefold level that lies clear of the other bands, so no split-off energy is given.", "Spins at the valence edge: the band's two branches lie within 1 meV of each other. Near Γ they have no splitting that is linear in k, or one with a coefficient under 0.05 eV Å. The fit gives about 0.011, which is too small to be resolved here.", "Spins at the conduction edge: the band's two branches lie within 1 meV of each other. Near Γ they have no splitting that is linear in k, or one with a coefficient under 0.05 eV Å."]}, "run_times": {"this_property": ["r²SCAN+SOC single point with band energies (27 atoms, 36 k-points, with a search for the band edges over many further k-points): 1.8 min on 16 vCPUs (AMD EPYC)."]}}